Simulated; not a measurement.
{"formula": "LaCu", "space_group": "Pm-3m", "property": "optical response and colour of a metal", "method": {"name": "r²SCAN", "program": "dft", "known_error": "In our tests on 21 metals, its reflectance near 633 nm missed the measured one by 4 percentage points in the median, but by 19 to 28 in copper, TiN and AuAl₂, and in an earlier test by 38 in VN."}, "notes": ["The spectrum is that of independent particles, without local fields or spin–orbit coupling. The free electrons' damping isn't calculated, but taken as 0.1 eV. The transitions between bands are smeared by 0.1 eV, and their lifetimes, which would smooth peaks and dips, are left out.", "A reflectance is a flat surface's at normal incidence, and the colour is that of its mirror reflection in daylight. They and ε are means over polarisations. The film is free-standing and has that mean ε, and the sunlight is AM1.5G. The sphere is far smaller than the wavelength, and a value for a range is a mean over photon energy. The dip is the lowest clear local minimum from 390 to 750 nm, and its place is only rough.", "r²SCAN puts the filled d bands of Cu too high, so any transitions from them begin too low, in a true metal by some tenths of an eV. r²SCAN misplaces the f levels of La, so the transitions from or to them are unreliable.", "The lowest plasmon is taken as the first energy at which ε₁ rises through zero with an ε₂ under 2, or under 5 if that zero is sharp. The strongest peak of energy loss can lie far higher. Over 8 eV ε₁ often grazes zero, so the plasmon can be many eV wide, and another zero could have counted. Its energy hasn't been tested against measurement."], "caution": "The crystal's structure or ground state is in some doubt; see the notes after the results.", "structure": {"cell": {"a": 3.649}, "sites": [["La", "1a", 0, 0, 0], ["Cu", "1b", 0.5, 0.5, 0.5]], "relaxed_in": "r²SCAN", "starting_structure": "a calculated one from the Alexandria database"}, "values": {"unscreened_plasma_energy_of_free_electrons_eV": 5.53, "lowest_plasmon_eV": 10.96, "interband_onset_eV": null, "reflectance_percent": {"450 nm": 51, "550 nm": 49, "633 nm": 51, "650 nm": 52}, "permittivity_at_633_nm": {"ε1": -1.7, "ε2": 15}, "dip_in_reflectance": {"wavelength_nm": 560, "reflectance_percent": 49}, "interband_ε2": {"0.5 eV": 25, "0.75 eV": 23, "1 eV": 19, "1.25 eV": 15, "1.5 eV": 15, "2 eV": 14, "3 eV": 9.1, "5 eV": 7.8}, "plasmonic_quality_−ε1/ε2_at_633_nm": 0.11, "colour_CIELAB": {"L*": 77, "a*": -2, "b*": -1, "C*": 3}, "sunlight_absorbed_by_an_opaque_piece_percent": 41, "daylight_through_a_10_nm_film_percent": 28, "absorption_of_a_small_sphere_in_water_um2_per_um3": {"400 to 700 nm": 21, "700 to 1350 nm": 8.0}, "mean_interband_ε2_from_800_to_2500_nm": 19}, "ground_state": {"method": "r²SCAN", "program": "dft", "energy_above_hull_meV_per_atom": 52, "magnetic_order": "none"}, "notes_on_the_results": {"notes": ["The mean ε₁ first rises through zero at 2.20 eV, but with an ε₂ of 15 that is too damped to count as a plasmon. The lowest zero that is sharp, or has little loss, is the plasmon at 10.96 eV.", "Up to 8 eV, the mean ε₂ of the transitions between bands has local peaks of 25 at 0.6 eV, 10 at 4.5 eV and 8.9 at 5.6 eV. It is already over 1 at 0.3 eV, the lowest energy that is looked at, so no onset is given. A clear window, in which it stays under 1 just above the plasmon, is looked for only where the plasmon lies under 5 eV.", "Between 0.5 and 5 eV, a small sphere of it in water absorbs with its most prominent peak at 4.00 eV, where its cross-section for each volume is 47 μm² per μm³ and ε is 0.10 + 7.3i. By 5 eV that cross-section has risen further, to 68. The sphere's plasmon needs ε₁ near −3.5 and a small ε₂.", "The remaining notes are on the crystal's structure and ground state.", "The crystal lies 52 meV per atom above another structure of this formula, one from the Materials Project in space group Pnma."]}, "run_times": {"this_property": ["r²SCAN single point with independent-particle optics (2 atoms, 1,372 k-points, 43 bands, k·p interpolation between the k-points): 20 s on 4 vCPUs (Intel Xeon)."]}}